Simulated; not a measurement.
{"formula": "Li2GeO3", "space_group": "Cmc2_1", "property": "relaxed structure and ground state", "method": {"name": "vdW-DF2", "program": "VASP 6.6.1", "in_general": "The crystal is relaxed with density functional theory in VASP, a plane-wave PAW code, using vdW-DF2, a nonlocal van der Waals functional, with spin. DFT starts from a learned potential's guess (PET-MAD or PET-OMat) where that lies near the starting structure, and from the starting structure too where the guess goes far. A few collinear magnetic orders are tried wherever a moment survives, and the relaxation keeps the starting symmetry unless such an order lowers it. All this is at 0 K, for perfectly ordered crystals, without zero-point energy, spin–orbit coupling or a Hubbard U. VASP gives the energies, forces and stresses, and our own optimiser moves the atoms and the cell, with the stress corrected for the finite cutoff."}, "values": {"volume_Å3_per_atom": 11.27, "density_g_per_cm3": 3.3, "formation_energy_eV_per_atom": -2.179, "band_gap_eV": 3.23, "least_direct_gap_eV": 3.3, "magnetic_order": "none"}, "structure": {"cell": {"a": 9.718, "b": 5.55, "c": 5.017}, "sites": [["Li", "8b", 0.1756, 0.1582, 0], ["Ge", "4a", 0, 0.3191, 0.4867], ["O", "4a", 0, 0.3615, 0.8585], ["O", "8b", 0.1554, 0.1787, 0.391]], "relaxed_in": "vdW-DF2", "starting_structure": "a measured one from the Crystallography Open Database", "before_relaxation": {"space_group": "Cmc2_1", "cell": {"a": 9.634, "b": 5.481, "c": 4.843}, "sites": [["Li", "8b", 0.1758, 0.156, 0], ["Ge", "4a", 0, 0.3218, 0.4847], ["O", "4a", 0, 0.3685, 0.855], ["O", "8b", 0.1522, 0.1827, 0.3933]]}}, "measured": ["Measured at an unlisted temperature: a = 9.634 Å, b = 5.481 Å and c = 4.843 Å (Zeitschrift für Kristallographie 154, 77, 1981; COD 8103600). The relaxed volume is 5.8% larger. In the measured cell, the relaxed fractional coordinates put every atom within 0.05 Å of its measured place."], "notes_on_the_results": {"notes": ["Relaxed Li₂GeO₃: space group Cmc2_1, 12 atoms in the primitive cell, 11.27 Å³ per atom, 3.30 g/cm³", "Neighbours: Li has 4 O at 1.95 to 2.17 Å [LiO₄ tetrahedron, uneven bonds, angles 103 to 117°]. Ge has 4 O (2 at 1.77, 1 at 1.88 and 1 at 1.89 Å) [GeO₄ tetrahedron, angles 103 to 118°]. O1 has 2 Ge at 1.88 and 1.89 Å (117° apart) and 2 Li at 2.17 Å. O2 has 1 Ge at 1.77 Å and 3 Li (1 at 1.95, 1 at 1.96 and 1 at 1.97 Å). The shortest Li–Li distance is 3.06 Å, Li–Ge 3.11 Å and Ge–Ge 3.21 Å.", "Formation energy: −2.179 eV per atom, from bcc Li (space group Im-3m), Ge (space group Fd-3m) and O₂ molecules.", "Magnetism: no moments survive from a start with parallel spins.", "Band gap (vdW-DF2): 3.23 eV, indirect, from the zone-boundary point k = (0, 0, 0.5) to Γ. The least direct gap is 3.30 eV, at Γ. Here k is in the reciprocal axes of the conventional cell."]}, "run_times": {"this_calculation": ["VASP, vdW-DF2 single point, 2 runs (12 atoms): 37 s (36 k-points, spin-polarised, light settings) and 53 s (144 k-points) on 16 vCPUs (AMD EPYC).", "The learned potential PET-OMat, finite-difference Hessian to precondition DFT's relaxation (12 atoms): 9 s on 4 vCPUs (AMD EPYC).", "VASP, vdW-DF2 relaxation (12 atoms, 36 k-points, 4 steps): 2.0 min on 16 vCPUs (Intel Xeon).", "VASP, vdW-DF2 single point with band energies (12 atoms, 72 k-points, bands at 93 k-points): 81 s on 16 vCPUs (AMD EPYC).", "Together these used 78 vCPU-minutes."]}}